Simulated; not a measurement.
{"formula": "Ba5Au2Ga2", "space_group": "Cmce", "property": "electric field gradients and quadrupole couplings", "method": {"name": "r²SCAN", "program": "dft", "known_error": "These runs use's own PAW data, which differ from the ground state's."}, "notes": ["The gradients are for atoms at rest. Vzz is the tensor's principal value of largest size. A coupling is the size of eQVzz/h, for the isotope's tabulated quadrupole moment Q (Stone, IAEA, INDC(NDS)-0833, 2021). A site's number counts its element's sites in the structure's order.", "Spin–orbit coupling is left out, which can move the gradients at and beside Au. In our tests it moved some heavy elements' by next to nothing, and Bi's in Bi₂Se₃ by over half."], "caution": "Some of these results are doubtful; see the notes after them.", "structure": {"cell": {"a": 17.887, "b": 8.521, "c": 8.72}, "sites": [["Ba", "4a", 0, 0, 0], ["Ba", "16g", 0.1445, 0.1704, 0.3284], ["Au", "8d", 0.1993, 0, 0], ["Ga", "8f", 0, 0.0992, 0.6037]], "relaxed_in": "r²SCAN", "starting_structure": "a calculated one from the Alexandria database"}, "values": {"sites": {"Ba1": {"Vzz_1e21_V_per_m2": 3.7, "asymmetry": 0.58, "isotope": "137Ba", "quadrupole_coupling_size_MHz": 21.1, "highest_NQR_line_MHz": 11.1}, "Ba2": {"Vzz_1e21_V_per_m2": -2.88, "asymmetry": 0.39, "isotope": "137Ba", "quadrupole_coupling_size_MHz": 16.4, "highest_NQR_line_MHz": 8.41}, "Au": {"Vzz_1e21_V_per_m2": 14.7, "asymmetry": 0.55, "Vzz_axis": "at 73° to its shortest bond (to Ba)", "isotope": "197Au", "quadrupole_coupling_size_MHz": 194, "highest_NQR_line_MHz": 102}, "Ga": {"Vzz_1e21_V_per_m2": -6.95, "asymmetry": 0.93, "isotope": "69Ga", "quadrupole_coupling_size_MHz": 28.7, "highest_NQR_line_MHz": 16.3}}}, "ground_state": {"method": "r²SCAN", "program": "dft", "energy_above_hull_meV_per_atom": 28, "magnetic_order": "none"}, "notes_on_the_results": {"notes": ["By Löwdin's projections in the DFT code, Au's d orbitals hold 9.72 electrons, and dxy + dx²−y² − (dxz + dyz)/2 − dz² is +0.01, with z along the axis of Vzz. These counts move charge from anions to cations, so they compare only between sites with like neighbours, and to about 0.03 electron. A positive imbalance makes Vzz more positive, but uneven p orbitals, which aren't counted, often outweigh it.", "The gradient at Au is less sure than the known error says. Those of linear gold(I) were 11 to 38% too small, and those of square-planar gold(III) up to 1.9 mm/s off, most of all where the measured one is near zero.", "At Ba1, Ba2 and Ga, a coarser mesh of k-points may change the gradient by up to a quarter, or by 0.04 × 10²¹ V/m² where it is small.", "Where the asymmetry is near 1, Vzz's sign and axis say little."]}, "run_times": {"this_property": ["r²SCAN single point with electric field gradients (18 atoms, 288 k-points): 3.1 min on 4 vCPUs (Intel Xeon).", "r²SCAN single point with electric field gradients on a coarser k-mesh as a check (18 atoms, 144 k-points): 2.0 min on 4 vCPUs (Intel Xeon).", "r²SCAN single point (18 atoms, 144 k-points): 47 s on 16 vCPUs (Intel Xeon).", "Together these used 33 vCPU-minutes."]}}